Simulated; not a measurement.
{"material": "amorphous Zn₅₁Sn₄₉ oxide", "family": "amorphous oxide semiconductors", "design": {"base": "Zn", "second": "Sn", "second_percent": 49, "third": null, "third_percent": 0, "fourth": null, "fourth_percent": 0}, "nominal_atomic_percent": {"O": 59.84, "Sn": 19.68, "Zn": 20.48}, "method": "One cell of this glass, which learned potentials quenched from the melt and DFT then relaxed. One cell's values scatter about the glass's. Springs kept the hot anions from pairing. So fast a quench leaves more disorder than a real glass has, and the composition may really crystallise or unmix. VASP then calculated the cells in r²SCAN+rVV10 at one k-point, without spin. A cell counts as relaxed if no force is over 0.15 eV/Å. A learned potential proposes how the ions follow a strain or a field, and directions in which it slides are pinned. That can leave one cell's modulus a fifth too high. The moduli are Voigt's averages, an upper bound. Neighbours are counted within 1.32 times the cation's usual distance to its three nearest anions, and their means are over the cations. The mean bond length averages each kind of bond's median. The formation energy is from the elements' crystals and molecules, whose runs had their own cutoff and k-meshes, with no correction. The electrons' responses are plain r²SCAN's. ε∞ is from our DFT code, by perturbation theory on a 3×3×3 mesh, with the cells as VASP had relaxed them. The ions' part of κ is VASP's, with Born charges from a finite field at one k-point. The spectrum is VASP's, of independent electrons on a 3×3×3 mesh, with the empty bands raised by HSE06's shift. Tauc's line is fitted where α is 30,000 to 200,000 per cm, and no gap is given where it ends well below the cells' lowest transitions. The index is at 633 nm, from our DFT code's ε∞, with that spectrum's dispersion.", "check_against_measurements": {"summary": "Against measurements on dense films and bulk glasses of oxides and oxynitrides, this method's mean error, and its root-mean-square error in a change, were: density 1% low and 5% (45 cases); Young's modulus 18% low and 21% (29 cases); index 1% high and 3% (34 cases); dielectric constant κ 3% low and 37% (76 cases); Tauc gap 13% low and 23% (31 cases, and 1 with no value). Over amorphous materials of all sorts, they were 1% high and 2% for 50 bond lengths, and 1% high and 13% for 53 coordination numbers. No formation energy or thermal conductivity was compared. Those cases had ε∞ from VASP's finite field at one k-point, so the index and κ with our DFT code's ε∞ haven't been compared with measurements.", "properties": {"density": {"bar": "met", "least_change_taken_as_resolved": "12%"}, "Young's modulus": {"bar": "missed, with an error in a change of 21% (23% among films), against a bar of 11% and 64% for predicting no change", "least_change_taken_as_resolved": "26%"}, "refractive index": {"bar": "missed, with an error in a change of 4.1% among films, against a bar of 3.5% and 19% for predicting no change", "least_change_taken_as_resolved": "7%"}, "dielectric constant κ": {"bar": "missed, with an error in a change of 37% (45% among films), against a bar of 15% and 90% for predicting no change", "least_change_taken_as_resolved": "57%"}, "mean bond length": {"bar": "missed, with an error in a change of 2.7% among films, against a bar of 2% and 22% for predicting no change", "least_change_taken_as_resolved": "4%"}, "mean coordination number": {"bar": "missed, with an error in a change of 13% (15% among films), against a bar of 10% and 69% for predicting no change", "least_change_taken_as_resolved": "17%"}}}, "atoms_in_the_cell": {"O": 61, "Sn": 20, "Zn": 21}, "density_g_per_cm3": 6.297, "youngs_modulus_gpa": 120.311, "mean_coordination": 5.122, "mean_bond_length_angstrom": 2.043, "formation_energy_ev_per_atom": -1.705, "static_dielectric_constant": 15.465, "refractive_index": 2.121, "bulk_modulus_gpa": 113.599, "shear_modulus_gpa": 45.452, "electronic_dielectric_constant": 4.28, "hse06_gap_between_levels_at_gamma_ev": 2.447, "failures": [], "structure_from_the_learned_potential": {"cubic_cell_side_angstrom": 10.782, "positions_angstrom": {"O": [[7.309, 2.135, 7.59], [7.12, 4.821, 6.945], [1.238, 9.035, 2.548], [4.385, 2.111, 8.237], [5.538, 0.106, 10.154], [5.074, 3.926, 3.411], [10.339, 2.63, 0.453], [4.269, 4.574, 6.389], [9.738, 7.368, 2.433], [10.195, 2.239, 6.344], [3.223, 9.865, 4.852], [4.065, 6.902, 3.796], [9.432, 5.538, 6.139], [5.189, 10.311, 7.111], [2.72, 0.869, 2.347], [8.47, 7.63, 7.635], [2.555, 6.196, 9.114], [2.346, 2.077, 5.445], [6.995, 4.839, 1.83], [7.603, 0.719, 4.774], [2.732, 0.605, 10.289], [4.569, 5.493, 0.999], [5.346, 2.162, 5.602], [1.746, 3.097, 8.679], [2.482, 3.512, 3.162], [6.362, 7.592, 1.649], [5.996, 7.577, 6.397], [7.158, 6.295, 4.081], [3.366, 7.835, 6.758], [10.725, 10.164, 5.346], [8.097, 3.454, 4.633], [5.113, 2.748, 0.439], [6.785, 10.167, 1.435], [8.587, 10.633, 7.5], [2.447, 3.287, 0.439], [3.852, 9.189, 1.555], [0.459, 0.321, 0.714], [6.252, 8.004, 9.624], [0.144, 0.98, 8.726], [1.069, 7.528, 4.625], [1.429, 8.488, 10.641], [10.411, 1.709, 3.295], [9.578, 3.467, 8.684], [7.49, 3.034, 10.427], [9.248, 8.226, 10.712], [8.502, 0.646, 10.515], [8.992, 8.196, 5.162], [1.663, 6.3, 1.57], [5.285, 1.371, 2.729], [1.531, 5.145, 6.831], [5.662, 9.452, 4.033], [7.832, 5.599, 10.126], [7.84, 1.874, 2.176], [2.468, 0.234, 7.351], [10.702, 5.642, 10.151], [0.682, 8.457, 7.487], [3.832, 9.03, 9.32], [9.153, 10.009, 2.66], [9.761, 4.689, 1.757], [0.309, 4.542, 4.026], [5.098, 4.549, 9.06]], "Sn": [[6.569, 2.428, 3.94], [2.11, 10.041, 0.999], [9.663, 9.063, 6.925], [0.051, 7.254, 0.628], [6.663, 1.318, 0.559], [1.208, 1.858, 7.127], [5.459, 8.982, 0.352], [5.594, 5.966, 2.769], [9.568, 0.968, 1.553], [7.687, 6.564, 6.031], [0.417, 5.852, 5.436], [9.236, 4.234, 10.562], [8.932, 1.505, 8.697], [4.58, 8.322, 5.211], [1.156, 1.891, 10.297], [4.056, 0.192, 8.749], [5.679, 3.474, 7.327], [3.83, 2.68, 1.963], [6.185, 4.623, 10.753], [10.409, 8.808, 3.781]], "Zn": [[8.062, 7.37, 9.458], [9.542, 3.53, 3.429], [4.242, 10.473, 3.136], [8.775, 3.713, 6.665], [0.944, 5.014, 8.654], [8.127, 8.529, 1.454], [6.824, 0.456, 6.589], [5.273, 8.359, 8.033], [3.355, 5.935, 7.305], [2.111, 8.144, 8.829], [1.042, 4.562, 2.218], [1.875, 9.323, 6.196], [7.273, 10.146, 3.412], [2.387, 7.495, 3.012], [3.576, 3.705, 4.874], [3.636, 3.344, 9.572], [9.52, 1.021, 5.001], [1.509, 1.786, 3.687], [8.479, 5.847, 2.686], [3.9, 0.741, 5.861], [2.98, 5.961, 0.128]]}}, "structure_relaxed_by_dft": {"cubic_cell_side_angstrom": 10.759, "positions_angstrom": {"O": [[7.28, 2.121, 7.587], [7.111, 4.806, 6.93], [1.231, 9.018, 2.539], [4.371, 2.107, 8.22], [5.529, 0.105, 10.122], [5.063, 3.924, 3.403], [10.304, 2.619, 0.439], [4.279, 4.578, 6.36], [9.716, 7.355, 2.433], [10.181, 2.247, 6.321], [3.217, 9.849, 4.824], [4.058, 6.888, 3.798], [9.423, 5.542, 6.133], [5.173, 10.27, 7.084], [2.708, 0.864, 2.33], [8.435, 7.634, 7.616], [2.55, 6.181, 9.088], [2.341, 2.073, 5.437], [6.986, 4.819, 1.83], [7.586, 0.726, 4.767], [2.731, 0.601, 10.263], [4.553, 5.484, 1.003], [5.332, 2.157, 5.587], [1.747, 3.082, 8.661], [2.471, 3.502, 3.165], [6.34, 7.574, 1.654], [5.969, 7.536, 6.393], [7.146, 6.284, 4.079], [3.34, 7.817, 6.748], [10.715, 10.156, 5.34], [8.086, 3.463, 4.618], [5.1, 2.744, 0.437], [6.758, 10.145, 1.435], [8.566, 10.619, 7.48], [2.424, 3.285, 0.45], [3.839, 9.159, 1.556], [0.452, 0.316, 0.708], [6.246, 7.971, 9.617], [0.135, 0.97, 8.704], [1.077, 7.533, 4.628], [1.421, 8.472, 10.612], [10.394, 1.706, 3.28], [9.57, 3.464, 8.663], [7.472, 3.025, 10.395], [9.241, 8.229, 10.693], [8.478, 0.635, 10.495], [8.96, 8.202, 5.143], [1.668, 6.292, 1.566], [5.263, 1.368, 2.728], [1.536, 5.089, 6.807], [5.667, 9.417, 4.035], [7.811, 5.591, 10.1], [7.813, 1.876, 2.17], [2.456, 0.216, 7.337], [10.674, 5.642, 10.12], [0.66, 8.417, 7.467], [3.83, 9.001, 9.317], [9.132, 9.992, 2.654], [9.752, 4.68, 1.745], [0.311, 4.579, 4.002], [5.087, 4.546, 9.036]], "Sn": [[6.557, 2.432, 3.93], [2.104, 10.018, 0.992], [9.636, 9.055, 6.907], [0.053, 7.237, 0.636], [6.643, 1.313, 0.553], [1.207, 1.844, 7.112], [5.439, 8.959, 0.348], [5.582, 5.951, 2.771], [9.543, 0.966, 1.548], [7.67, 6.549, 6.023], [0.432, 5.855, 5.436], [9.216, 4.232, 10.538], [8.905, 1.507, 8.685], [4.569, 8.311, 5.212], [1.152, 1.883, 10.273], [4.047, 0.183, 8.721], [5.668, 3.463, 7.309], [3.816, 2.676, 1.961], [6.167, 4.617, 10.732], [10.387, 8.797, 3.772]], "Zn": [[8.063, 7.362, 9.443], [9.547, 3.529, 3.431], [4.244, 10.439, 3.123], [8.772, 3.714, 6.648], [0.94, 4.992, 8.635], [8.105, 8.505, 1.454], [6.803, 0.443, 6.573], [5.258, 8.305, 8.029], [3.345, 5.91, 7.292], [2.1, 8.128, 8.798], [1.051, 4.543, 2.19], [1.862, 9.285, 6.165], [7.267, 10.12, 3.414], [2.393, 7.481, 3.004], [3.551, 3.709, 4.866], [3.625, 3.344, 9.557], [9.497, 1.025, 4.989], [1.513, 1.758, 3.684], [8.471, 5.827, 2.7], [3.889, 0.74, 5.836], [2.975, 5.969, 0.124]]}}, "run_times": ["r²SCAN response to a field in our DFT code, 4 runs (100 to 102 atoms): 32 to 38 s each on one H100."]}